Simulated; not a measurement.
{"formula": "Sr2GaNbO6", "space_group": "I4/m", "property": "point defect", "of": {"defect": "N on O's site", "site": ["O", "4e", 0, 0, 0.2501]}, "method": {"name": "DD-RSH-CAM supercell at one k-point, with the atoms held where r²SCAN left them after a search in PBEsol, and corrected for its size", "program": "VASP 6.6.1, with our DFT code for the band gap and the permittivities, and pydefect 0.10.1 for the correction", "known_error": "Four deep acceptors' levels were 0.4 to 1.2 eV deeper than measured."}, "notes": ["The remaining notes are on the crystal's structure and ground state.", "In a wide-gap oxide of Ti, V, Nb, Ta, Mo or W, the gap in r²SCAN is typically 0 to 15% below the measured edge of absorption, by our tests."], "caution": "Some of these results are doubtful; see the notes after them.", "structure": {"cell": {"a": 5.562, "c": 7.929}, "sites": [["Sr", "4d", 0, 0.5, 0.25], ["Ga", "2a", 0, 0, 0], ["Nb", "2b", 0, 0, 0.5], ["O", "4e", 0, 0, 0.2501], ["O", "8h", 0.2218, 0.2779, 0]], "relaxed_in": "r²SCAN", "starting_structure": "a calculated one from the Materials Cloud three-dimensional crystals database, as copied in the data set Massive Atomic Diversity"}, "values": {"host_band_gap_eV": 6.12, "stable_charges": [3, 2, -1], "further_charges_may_be_stable": true, "transition_levels": [{"charges": "+3/+2", "above_valence_band_eV": 1.46, "below_conduction_band_eV": 4.67}, {"charges": "+2/-1", "above_valence_band_eV": 2.45, "below_conduction_band_eV": 3.67}]}, "ground_state": {"method": "r²SCAN", "program": "our DFT code", "energy_above_hull_meV_per_atom": 0, "magnetic_order": "none"}, "notes_on_the_results": {"notes": ["Charges from +3 to −1 were calculated, in a supercell of 60 atoms whose images lie 9.6 Å apart. There, at one mean-value k-point, away from Γ, VASP relaxed 21 defect structures with PBEsol, and then, with r²SCAN, the best at each charge that the defect held. A relaxation stops, often at its first step in the second functional, once it is predicted to gain under 4 meV more in the first or 8 meV in the second, and that gain is counted. One that runs out of steps may have up to 50 meV left. The size correction (after Kumagai and Oba) uses a static permittivity of 28 to 31 by axis. Of two sites it is on the one that is lowest at a charge of −1, by 0.08 eV in PBEsol. Its other charges were started only there, and on another site its levels may differ.", "VASP then ran DD-RSH-CAM on five of the defect's structures and on the perfect cell, with the atoms held. Those are the states that were stable in r²SCAN or might become so, and the hybrid hasn't tested any other charge. The valence-band top is the perfect cell's highest level, moved by r²SCAN's step from its k-point to the true top, and the gap of 6.1 eV is DD-RSH-CAM's by our DFT code. DD-RSH-CAM's share of exact exchange falls from 100% at short range to 23% at long range, which is the inverse of the crystal's electronic permittivity, and is half way between at 0.3 Å. Where a band edge is made of d levels whose shell isn't full, DD-RSH-CAM's gap can be far too wide: by 1 to 3 eV in the monoxides from MnO to NiO (Liu et al., 2020, J. Phys.: Condens. Matter 32, 015502). In our tests it is 0.7 eV too wide in TiO₂, whose shell is empty, and in LiCoO₂, whose cobalt has no moment, it is 6.5 eV where HSE06 gives 4.2.", "As the Fermi level rises through the gap, the defect's charge goes from +3 to +2, then −1. (+3/+2) lies 1.46 eV above the valence-band top and 4.67 eV below the conduction-band bottom. (+2/−1) lies 2.45 eV above the valence-band top and 3.67 eV below the conduction-band bottom. It takes more than one electron at once (negative U), and there the charge +1 lies 0.20 eV higher and 0 lies 0.05 eV higher.", "Counting from the valence-band top, the study from r²SCAN's energies, in HSE06's gap of 5.0 eV, has (+3/+2) at 0.76 eV; (+2/0) at 1.53 eV; (0/−1) at 1.61 eV. That puts (+3/+2) 4.19 eV, (+2/0) 3.43 eV and (0/−1) 3.34 eV below HSE06's conduction-band bottom.", "At a charge of −1, it has 1 Nb at 1.87 Å, 1 Ga at 1.94 Å and 4 Sr at 2.78 Å, where O had 1 Ga at 1.98 Å, 1 Nb at 1.98 Å and 4 Sr at 2.78 Å. At a charge of +2, with one unpaired electron and 65% of the atoms' spin on one N, it has 1 O at 1.37 Å, 1 Ga at 2.03 Å and 2 Sr at 2.78 to 2.82 Å, where O had 1 Ga at 1.98 Å, 1 Nb at 1.98 Å and 4 Sr at 2.78 Å (of which 2 Sr are now 3.00 to 3.07 Å away and 1 Nb is now 2.21 Å away), and one O atom has moved 1.7 Å towards the defect's site. At a charge of +3, with two unpaired electrons and 82% of the atoms' spin on one N and one O, it has 1 O at 1.28 Å, 1 Ga at 2.14 Å and 2 Sr at 2.78 to 2.83 Å, where O had 1 Ga at 1.98 Å, 1 Nb at 1.98 Å and 4 Sr at 2.78 Å (of which 2 Sr are now 3.05 to 3.11 Å away and 1 Nb is now 2.32 Å away), and one O atom has moved 1.8 Å towards the defect's site.", "At a charge of +3, DD-RSH-CAM leaves a force of 1.7 eV/Å, net of any in the perfect cell, on an atom, so that state might gain up to some tenths of an eV by relaxing.", "No charge more positive than +3 was calculated, though it may reach one, so a level may be missing. Each charge's spin was chosen at a k-point that splits degenerate levels, and in PBEsol unless another came close there, so a higher one may be the true one. Only the nearest neighbours are listed, so longer bonds may be left out."]}, "run_times": {"this_property": ["Our DFT code, r²SCAN DFPT permittivity and Born charges with their ground state (10 atoms, 4×4×4 k-mesh, further k-points of its own for the field's response): 17 s on 4 vCPUs (AMD EPYC).", "Our DFT code, RPA@r²SCAN dielectric matrix at one q-point with its ground state (10 atoms, 4 k-points, 1,101 empty bands, 150 eV screening cutoff): 14 s on 16 vCPUs (AMD EPYC).", "Our DFT code, DD-RSH-CAM single point (10 atoms, 4×4×4 k-mesh): 18 s on 16 vCPUs (AMD EPYC).", "Our DFT code, DD-RSH-CAM's screened stand-in single point with band energies (10 atoms, 4×4×4 k-mesh, bands at 4 k-points): 45 s on 16 vCPUs (AMD EPYC).", "Our DFT code, r²SCAN single point (10 atoms, 4×4×4 k-mesh): 7 s on 4 vCPUs (AMD EPYC).", "Our DFT code, HSE06 single point with band energies (10 atoms, 4×4×4 k-mesh, bands at 4 k-points): 27 s on 16 vCPUs (AMD EPYC).", "Our DFT code, r²SCAN single point with band energies (10 atoms, 6×6×6 k-mesh, bands at 4 k-points): 10 s on 4 vCPUs (AMD EPYC).", "Our DFT code, r²SCAN DFPT Γ-point phonons, permittivity and Born charges with their ground state (10 atoms, 4×4×4 k-mesh, further k-points of its own for the field's response): 14 s on 16 vCPUs (AMD EPYC).", "pydefect, finite-size charge corrections, 27 runs: 1 to 3 s each on 4 vCPUs (AMD EPYC), summing to 54 s.", "Its runs, timed or not, include those on the perfect crystal, and the semilocal search for the defect's structures."]}}